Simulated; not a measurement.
{"conductor": "Mo (bcc)", "grain_boundary": "asymmetric 90.0° tilt boundary about [110], (-1 1 0)/(0 0 -1)", "series": ["Asymmetric tilt boundaries about [110] in Mo (bcc)", "The asymmetric 90.0° tilt boundary about [110], (-1 1 0)/(0 0 -1) in cubic conductors"], "method_of_the_energies": "Plane-wave PAW DFT in our DFT code, at 0 K, without vibrations or spin–orbit coupling. The periodic cell has 324 atoms, and two boundaries about 26 Å apart, which an inversion makes alike. r²SCAN relaxed its atoms (to 0.015 eV/Å, on a coarser mesh, and without the program's test for saddles) and its third vector. The energies are single points on a mesh of 20 k-points in the whole zone, in a single layer along the normal, with a Gaussian smearing of 0.15 eV extrapolated to none, and with the search for lower electronic states on. Those in PBEsol and RPBE are on r²SCAN's structures, scaled evenly to each method's own bulk volume. The plane waves fade out smoothly around 450 eV in r²SCAN, 450 eV in PBEsol and 450 eV in RPBE. The boundary's energy is the excess over the perfect crystal, strained as each grain is, on the same k-points in the plane, so that much of their error cancels.", "method_of_the_resistance": "Landauer transmission at zero bias between two semi-infinite perfect crystals, from plane-wave PAW DFT in our DFT code, in r²SCAN, PBEsol and LAK (the meta-GGA of Lebeda, Aschebrock and Kümmel), all on one structure. The junction's potential comes from a slab of 372 atoms, with about 15 Å or more of each crystal, k-points that span 38 Å or more, a Gaussian smearing of 0.1 eV and no search for lower electronic states. Each crystal's potential comes from a bulk run of its own. The plane waves fade out smoothly around 450 eV in r²SCAN, 300 eV in PBEsol and 570 eV in LAK. The conductance per area, G, is averaged over the electrons' energies at 300 K, with the atoms at rest, and is summed over 62 inequivalent k-points in r²SCAN, on a fixed mesh of 12×10. With G₁ and G₂ the perfect crystals' ballistic conductances, the specific resistance is 1/G − (1/G₁ + 1/G₂)/2, a formula that takes the arriving electrons' directions to be randomised. 1 fΩ m² is 10⁻¹⁵ Ω m². The junction is one boundary of the periodic cell, cut midway to the next on each side, and not relaxed again. The program's second, refined self-consistent run was left out.", "structure_found_by": "Learned potentials only proposed the structures. 2 independent searches, and one more from their best, made 2,508 trials on the learned NEP89 and PET-MAD-XS, many with annealing, that varied the grains' slide and the boundary's number of atoms. The learned PET-MAD ranked the best. r²SCAN relaxed 5 candidates, and this is the lowest that ended soundly, as the relaxation's mesh ranked them. No larger repeat was tried, and the search kept the boundary to a layer about 10 Å thick.", "tests": "These tests began from our usual meshes, which have a single layer of k-points along the normal. We tested one randomly drawn high-angle boundary in each of nine conductors, in r²SCAN. Grains about 1.7 times as thick changed the energy by at most 3%. Outside MoSi2, they changed the resistance by 4% in Cu and by under 2% in the rest. In six, 18 Å of each crystal in place of 11, and a finer sum over k-points, each changed the resistance by under 1%. MoSi2's changed by 7% with a longer slab and by 2% with a finer sum. Searches twice as long, from other seeds, changed the energy by at most 1.9% for eight boundaries in elemental metals and eight in compounds, but two of their resistances by 5 and 9%. For one boundary each in CoAl, RhAl, IrAl, NiSi and NiSi2, 22 Å of each crystal in place of 15 changed the resistance by at most 0.4%, though a crystal's potential had strayed by up to 0.5 eV. On 15 ordered grain boundaries in 11 conductors, 25 Å of each crystal in the slab changed the resistance by at most 0.5%. As a second code, SIESTA with TBtrans repeated 21 of our smaller general boundaries and faults in PBEsol, on the same structures and by the same formula. Of those, 9 had guests, and all were drawn at random. Our DFT code's whole resistance differed from SIESTA's by a median 0.9%, and by at most 19%.", "lab_check": "This method missed its lab check. As a share of what measured polycrystals show for each boundary crossed, which is itself uncertain by up to twofold, the median resistance of three to five clean general boundaries was about 110% in Al, 30% in Cu and 30% in Ni. Against less certain measurements it was about 110% in Ag, 50% in Au and 90% in Mo. In Zn the search gave too few boundaries to compare. Earlier studies by this method missed too, as real boundaries in bulk metals resisted more than the calculated ones. These energies haven't been compared with measurements.", "geometry": {"chosen": "As one of a series of tilts about [110], with unlike planes on the two sides.", "lower grain": {"plane": "(-1 1 0)", "along_x": "[-1 -1 0]"}, "upper grain": {"plane": "(0 0 -1)", "along_x": "[-1 -1 0]"}, "disorientation_deg": 62.8, "that_smallest_equivalent_rotation's_axis_from_the_boundary's_normal_deg": 47, "within_Brandon's_limit_of": "Σ17, at 3.4° from it", "largest_strain_of_either_grain_in_the_plane_percent": 0.51, "r²SCAN_lattice_constants_A": [3.151, 3.151, 3.151]}, "energy_J_m2": {"r²SCAN": 1.8, "PBEsol": 1.75, "RPBE": 1.6}, "resistance": {"r²SCAN": {"specific_resistance_fOhm_m2": 1.18, "conductance_per_fOhm_m2": 0.4951, "perfect_crystal's_ballistic_conductance_per_fOhm_m2": {"lower grain": 1.15, "upper grain": 1.24}, "percent_of_channels_reflected": {"lower grain": 56.8, "upper grain": 60.2}, "percent_that_must_reflect_for_want_of_a_channel_at_the_same_wavevector_of_this_cell": {"lower grain": 3.0, "upper grain": 11.0}, "change_in_the_resistance_on_every_other_k_point_percent": -1.4}, "PBEsol": {"specific_resistance_fOhm_m2": 1.1, "conductance_per_fOhm_m2": 0.5228, "perfect_crystal's_ballistic_conductance_per_fOhm_m2": {"lower grain": 1.19, "upper grain": 1.28}, "percent_of_channels_reflected": {"lower grain": 55.9, "upper grain": 59.2}, "percent_that_must_reflect_for_want_of_a_channel_at_the_same_wavevector_of_this_cell": {"lower grain": 4.0, "upper grain": 11.0}, "change_in_the_resistance_on_every_other_k_point_percent": -0.7}, "LAK": {"specific_resistance_fOhm_m2": 1.29, "conductance_per_fOhm_m2": 0.4639, "perfect_crystal's_ballistic_conductance_per_fOhm_m2": {"lower grain": 1.11, "upper grain": 1.2}, "percent_of_channels_reflected": {"lower grain": 58.1, "upper grain": 61.4}, "percent_that_must_reflect_for_want_of_a_channel_at_the_same_wavevector_of_this_cell": {"lower grain": 4.0, "upper grain": 12.0}, "change_in_the_resistance_on_every_other_k_point_percent": -0.5}}, "its_range_across_methods_as_percent_of_their_mean": 15.8, "resistivity_that_one_such_boundary_across_a_line_every_10_nm_would_add_uOhm_cm": {"r²SCAN": 11.8, "PBEsol": 11.0, "LAK": 12.9}, "resistance_over_that_of_a_wall_that_scatters_every_electron_at_random": {"r²SCAN": 1.4, "PBEsol": 1.4, "LAK": 1.5}, "copper_by_the_same_methods": {"of": "the same boundary", "specific_resistance_fOhm_m2": {"r²SCAN": 0.169, "PBEsol": 0.168, "LAK": 0.173}, "this_one's_over_that": {"r²SCAN": 7.0, "PBEsol": 6.5, "LAK": 7.5}}, "another_form_of_this_boundary": {"about": "In r²SCAN, the next form, as the relaxation's mesh ranked them.", "energy_J_m2": 1.97, "specific_resistance_fOhm_m2": 1.16}, "the_boundary": {"about": "In r²SCAN, against the perfect crystal with as many atoms. An atom is disturbed if its dozen or so nearest neighbours lie, as a root mean square, over 0.27 Å from their places on either side.", "repeat's_area_A2": 98.8, "excess_volume_A3_per_A2": 0.21, "disturbed_atoms_per_nm2": 28.3, "thickness_of_their_layer_A": 3.9, "change_in_pairs_within_3.8_A_per_nm2": {"Mo–Mo": -12.1}, "shortest_distances_A": {"Mo–Mo": {"here": 2.46, "in_the_bulk": 2.73}}, "roomiest_hole's_distance_to_its_atoms_A": {"here": 2.15, "in_the_bulk": 1.76}}, "structure": {"repeat_in_the_plane_A": [[8.9117, 0.0, 0.0], [2.2279, 11.0837, 0.0]], "lower_crystal": {"fills_the_heights_below_A": -1.112, "vectors_A": [[-2.2279, -1.5834, 0.0], [2.2279, -1.5834, 0.0], [0.0, 1.5834, 2.2237]], "atoms_A": [["Mo", 4.456, 4.75, 0.0]]}, "atoms_between_A": [["Mo", 4.456, 1.582, -0.008], ["Mo", 8.912, 1.582, -0.008], ["Mo", 6.684, 3.164, -0.007], ["Mo", 2.229, 3.164, -0.007], ["Mo", 4.456, 4.75, -0.001], ["Mo", 8.912, 4.75, -0.001], ["Mo", 6.684, 0.0, 0.0], ["Mo", 2.228, 0.0, 0.0], ["Mo", 6.684, 6.334, 0.001], ["Mo", 2.228, 6.334, 0.001], ["Mo", 4.455, 7.92, 0.007], ["Mo", 8.911, 7.92, 0.007], ["Mo", 6.684, 9.502, 0.008], ["Mo", 2.228, 9.502, 0.008], ["Mo", 8.912, 3.163, 2.208], ["Mo", 4.456, 3.163, 2.208], ["Mo", 6.684, 4.75, 2.211], ["Mo", 2.228, 4.75, 2.211], ["Mo", 6.683, 1.579, 2.216], ["Mo", 2.228, 1.579, 2.216], ["Mo", 4.456, 6.336, 2.221], ["Mo", 8.912, 6.336, 2.221], ["Mo", 0.0, -0.002, 2.23], ["Mo", 4.456, -0.002, 2.23], ["Mo", 6.683, 7.921, 2.235], ["Mo", 4.456, 9.501, 2.235], ["Mo", 8.911, 9.501, 2.235], ["Mo", 2.227, 7.921, 2.235], ["Mo", 6.684, 3.161, 4.417], ["Mo", 2.228, 3.161, 4.417], ["Mo", 8.912, 4.755, 4.419], ["Mo", 4.456, 4.755, 4.419], ["Mo", 8.911, 1.568, 4.435], ["Mo", 4.455, 1.568, 4.435], ["Mo", 6.684, 6.347, 4.44], ["Mo", 2.228, 6.347, 4.44], ["Mo", 2.227, -0.011, 4.466], ["Mo", 6.683, -0.011, 4.466], ["Mo", 4.456, 7.927, 4.47], ["Mo", 8.912, 7.927, 4.47], ["Mo", 2.228, 9.5, 4.479], ["Mo", 6.683, 9.5, 4.479], ["Mo", 8.911, 3.155, 6.61], ["Mo", 4.455, 3.155, 6.61], ["Mo", 2.229, 4.76, 6.611], ["Mo", 6.685, 4.76, 6.61], ["Mo", 2.227, 1.556, 6.66], ["Mo", 6.683, 1.556, 6.66], ["Mo", 4.457, 6.358, 6.662], ["Mo", 8.913, 6.358, 6.662], ["Mo", 2.227, 11.06, 6.716], ["Mo", 6.683, 11.06, 6.716], ["Mo", 2.228, 7.936, 6.718], ["Mo", 6.684, 7.936, 6.718], ["Mo", 8.911, 9.498, 6.735], ["Mo", 4.455, 9.498, 6.735], ["Mo", 2.228, 3.147, 8.765], ["Mo", 6.684, 3.147, 8.765], ["Mo", 4.456, 4.767, 8.766], ["Mo", 8.912, 4.767, 8.766], ["Mo", 4.456, 1.547, 8.863], ["Mo", 8.912, 1.547, 8.863], ["Mo", 2.227, 6.366, 8.866], ["Mo", 6.683, 6.367, 8.866], ["Mo", 8.911, 11.07, 9.001], ["Mo", 4.455, 11.07, 9.001], ["Mo", 4.455, 7.929, 9.002], ["Mo", 8.911, 7.928, 9.002], ["Mo", 6.683, 9.499, 9.051], ["Mo", 2.227, 9.499, 9.051], ["Mo", 4.457, 3.236, 10.866], ["Mo", 8.912, 3.236, 10.866], ["Mo", 2.229, 4.675, 10.87], ["Mo", 6.685, 4.675, 10.87], ["Mo", 6.684, 1.709, 11.083], ["Mo", 2.228, 1.709, 11.083], ["Mo", 8.911, 6.204, 11.088], ["Mo", 4.455, 6.204, 11.088], ["Mo", 8.909, 0.113, 11.281], ["Mo", 4.453, 0.113, 11.281], ["Mo", 6.684, 7.801, 11.285], ["Mo", 2.228, 7.801, 11.285], ["Mo", 4.455, 9.5, 11.351], ["Mo", 8.91, 9.5, 11.351], ["Mo", 4.451, 2.695, 13.263], ["Mo", 8.907, 2.695, 13.263], ["Mo", 2.225, 5.228, 13.265], ["Mo", 6.681, 5.228, 13.265], ["Mo", 6.682, 0.509, 13.315], ["Mo", 2.226, 0.509, 13.315], ["Mo", 4.453, 7.411, 13.316], ["Mo", 8.909, 7.411, 13.317], ["Mo", 2.226, 9.502, 13.327], ["Mo", 6.682, 9.502, 13.327], ["Mo", 2.225, 2.849, 14.754], ["Mo", 4.452, 5.075, 14.754], ["Mo", 8.908, 5.075, 14.754], ["Mo", 6.681, 2.849, 14.754], ["Mo", 4.453, 0.615, 14.824], ["Mo", 8.909, 0.615, 14.824], ["Mo", 6.681, 7.309, 14.825], ["Mo", 2.225, 7.309, 14.825], ["Mo", 4.453, 9.504, 14.852], ["Mo", 8.909, 9.504, 14.852], ["Mo", 8.909, 2.865, 16.372], ["Mo", 4.453, 2.865, 16.372], ["Mo", 6.68, 5.059, 16.373], ["Mo", 2.225, 5.059, 16.373], ["Mo", 2.225, 0.65, 16.409], ["Mo", 6.68, 0.65, 16.408], ["Mo", 8.909, 7.274, 16.409], ["Mo", 4.453, 7.274, 16.409], ["Mo", 6.68, 9.504, 16.436], ["Mo", 2.225, 9.504, 16.436], ["Mo", 8.908, 5.066, 17.932], ["Mo", 2.225, 2.858, 17.932], ["Mo", 6.68, 2.858, 17.932], ["Mo", 4.452, 5.066, 17.932], ["Mo", 2.225, 7.283, 17.963], ["Mo", 4.453, 0.641, 17.962], ["Mo", 6.68, 7.283, 17.963], ["Mo", 8.908, 0.641, 17.963], ["Mo", 8.908, 9.504, 17.98], ["Mo", 4.452, 9.504, 17.98], ["Mo", 2.225, 5.069, 19.541], ["Mo", 8.908, 2.854, 19.541], ["Mo", 6.68, 5.069, 19.541], ["Mo", 4.452, 2.854, 19.541], ["Mo", 6.679, 0.64, 19.554], ["Mo", 4.453, 7.284, 19.554], ["Mo", 8.909, 7.284, 19.554], ["Mo", 2.224, 0.64, 19.554], ["Mo", 6.68, 9.504, 19.565], ["Mo", 2.225, 9.504, 19.565], ["Mo", 2.224, 2.855, 21.107], ["Mo", 8.908, 5.068, 21.107], ["Mo", 6.68, 2.855, 21.107], ["Mo", 4.452, 5.068, 21.107], ["Mo", 8.908, 0.64, 21.121], ["Mo", 2.224, 7.284, 21.121], ["Mo", 4.452, 0.64, 21.121], ["Mo", 6.68, 7.284, 21.121], ["Mo", 4.452, 9.504, 21.127], ["Mo", 8.908, 9.504, 21.127], ["Mo", 2.224, 5.068, 22.7], ["Mo", 4.452, 2.854, 22.701], ["Mo", 6.68, 5.068, 22.7], ["Mo", 8.908, 2.854, 22.701], ["Mo", 4.452, 7.285, 22.706], ["Mo", 8.908, 7.285, 22.706], ["Mo", 2.224, 0.639, 22.707], ["Mo", 6.68, 0.639, 22.707], ["Mo", 6.68, 9.504, 22.71], ["Mo", 2.224, 9.504, 22.71], ["Mo", 8.908, 5.069, 24.271], ["Mo", 4.452, 5.069, 24.271], ["Mo", 2.224, 2.853, 24.272], ["Mo", 6.68, 2.853, 24.272], ["Mo", 2.224, 7.286, 24.277], ["Mo", 6.68, 7.286, 24.277], ["Mo", 8.908, 0.636, 24.279], ["Mo", 4.452, 0.636, 24.279], ["Mo", 8.907, 9.503, 24.282], ["Mo", 4.452, 9.503, 24.282], ["Mo", 6.68, 5.069, 25.852], ["Mo", 2.224, 5.069, 25.852], ["Mo", 4.452, 2.852, 25.854], ["Mo", 8.908, 2.852, 25.854], ["Mo", 8.908, 7.286, 25.856], ["Mo", 4.452, 7.286, 25.856], ["Mo", 2.224, 0.636, 25.858], ["Mo", 6.68, 0.636, 25.858], ["Mo", 2.224, 9.503, 25.859], ["Mo", 6.679, 9.503, 25.859]], "upper_crystal": {"fills_the_heights_above_A": 26.645, "vectors_A": [[-2.2279, -2.2167, 0.0], [2.2279, -2.2167, 0.0], [0.0, 2.2167, 1.578]], "atoms_A": [["Mo", 2.224, 9.502, 25.856]]}}, "run_times": ["r²SCAN relaxation of the bulk, in our DFT code (1 atoms): 6 s on 16 vCPUs (AMD EPYC).", "r²SCAN relaxation of the two strained crystals, in our DFT code (1 atoms): 32 s on one H100.", "search for the boundary's low forms, on the learned potentials NEP89, PET-MAD-XS and PET-MAD, 3 runs: 3,069 to 3,134 s each on 32 vCPUs (AMD EPYC, Intel Xeon).", "r²SCAN relaxation of a form of the boundary, in our DFT code, 5 runs (300 to 324 atoms): 26 to 37 s each on one H100.", "r²SCAN single points of the grains' perfect crystals, in our DFT code, 2 runs (1 atoms): 9 to 18 s each on 16 vCPUs (AMD EPYC 9R45, Intel Xeon 6975P-C).", "r²SCAN single point of the bicrystal, in our DFT code, 2 runs (312 to 324 atoms): 237 to 257 s each on one H100.", "PBEsol relaxation of the bulk, in our DFT code (1 atoms): 7 s on 16 vCPUs (AMD EPYC).", "PBEsol single point of the bicrystal, in our DFT code (324 atoms): 146 s on one H100.", "PBEsol single points of the grains' perfect crystals, in our DFT code (1 atoms): 35 s on 16 vCPUs (AMD EPYC).", "RPBE relaxation of the bulk, in our DFT code (1 atoms): 9 s on 16 vCPUs (AMD EPYC).", "RPBE single point of the bicrystal, in our DFT code (324 atoms): 88 s on one H100.", "RPBE single points of the grains' perfect crystals, in our DFT code (1 atoms): 23 s on 16 vCPUs (AMD EPYC).", "r²SCAN transmission in our DFT code, 2 runs (361 to 372 atoms): 224 to 244 s each on one H100.", "PBEsol transmission in our DFT code (372 atoms): 232 s on one H100.", "LAK transmission in our DFT code (372 atoms): 327 s on one H100."]}